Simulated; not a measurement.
{"formula": "YRuGa4", "space_group": "Pmma", "property": "relaxed structure and formation energy", "method": {"name": "r²SCAN", "program": "dft", "known_error": "On alloys and other crystals with few anions or none in our tests, it missed measured formation enthalpies by 0.05 eV per atom and volumes by 1.5% on average. Its competing phases and elements may have used any of our builds. Put on one zero, their energies agreed within 0.13 meV per atom in nine of ten, but about one magnetic run in fifty ended in another state."}, "notes": ["A learned potential took the relaxation's first steps, and DFT finished it. No distortion of lower symmetry was looked for, except any that an order of spins or orbitals brings, so the crystal may be unstable against one.", "The hull is built from a list of measured and predicted phases of these elements, in the same method. Most of those were relaxed by a learned potential and then loosely by DFT, which in a few left the potential's cell as it was.", "In our tests the cohesive energies of 22 transition metals missed by 0.4 eV per atom on average, and a compound carries its elements' errors in proportion.", "The states at the Fermi level are averaged over about 0.1 eV.", "A label such as Ga1 counts that element's sites, in the structure's order.", "The formation energy is relative to hcp Y (ferromagnetic in r²SCAN, unlike the real metal; the moments lower that metal by about 40 meV per Y atom), hcp Ru and α-Ga.", "Our list of phases has no other structure of this formula, so none was compared."], "structure": {"cell": {"a": 7.722, "b": 4.05, "c": 6.823}, "sites": [["Y", "2e", 0.25, 0, 0.3712], ["Ru", "2e", 0.25, 0, 0.8009], ["Ga", "2a", 0, 0, 0], ["Ga", "2f", 0.25, 0.5, 0.0475], ["Ga", "4j", 0.0645, 0.5, 0.6788]], "relaxed_in": "r²SCAN", "before_relaxation": {"source": "a calculated one from the Alexandria database", "space_group": "Pmma", "cell": {"a": 7.765, "b": 4.073, "c": 6.916}, "sites": [["Y", "2e", 0.25, 0, 0.3718], ["Ru", "2e", 0.25, 0, 0.8006], ["Ga", "2a", 0, 0, 0], ["Ga", "2f", 0.25, 0.5, 0.0493], ["Ga", "4j", 0.0645, 0.5, 0.6771]]}}, "values": {"formation_energy_eV_per_atom": -0.558, "energy_above_hull_meV_per_atom": 48, "cohesive_energy_eV_per_atom": 4.19, "band_gap_eV": 0.0, "states_at_fermi_level_per_eV_per_atom": 0.3, "unenhanced_sommerfeld_coefficient_mJ_per_K2_per_mol_of_atoms": 0.72, "density_g_per_cm3": 7.3, "volume_Å3_per_atom": 17.78, "magnetic_order": "none", "dimensions_of_bonding": 3, "is_polar": false, "nearest_neighbours_Å": {"Ru–Ga": 2.36, "Y–Ru": 2.93}, "neighbours": {"Y": "1 Ru at 2.93 Å and 12 Ga (2 at 3.00, 6 at 3.18 and 4 at 3.25 Å)", "Ru": "8 Ga (2 at 2.36, 4 at 2.62 and 2 at 2.63 Å) and 1 Y at 2.93 Å", "Ga1": "2 Ru at 2.36 Å (180° apart), 8 Ga (4 at 2.82 and 4 at 3.02 Å) and 2 Y at 3.18 Å [distorted cuboctahedron]", "Ga2": "2 Ru at 2.63 Å, 8 Ga (4 at 2.82, 2 at 2.89 and 2 at 3.06 Å) and 2 Y at 3.00 Å [distorted cuboctahedron]", "Ga3": "2 Ru at 2.62 Å, 6 Ga at 2.64 to 3.06 Å and 4 Y (2 at 3.18 and 2 at 3.25 Å)"}, "lowest_mixture_of_other_formulas": [{"formula": "RuGa2", "space_group": "Fddd", "share_of_atoms": 0.5, "formation_energy_eV_per_atom": -0.439, "structure_is_from": "the Materials Project"}, {"formula": "YGa2", "space_group": "P6/mmm", "share_of_atoms": 0.5, "formation_energy_eV_per_atom": -0.773, "structure_is_from": "the Materials Project"}], "energy_above_that_mixture_meV_per_atom": 48}, "notes_on_the_results": {"notes": ["No lower state came from starting with parallel or opposed spins."]}, "run_times": {"relaxation_and_ground_state": ["The learned potential PET-MAD, first guess at the structure, which DFT may not use (12 atoms): 14 s on 4 vCPUs (AMD EPYC).", "r²SCAN single point, 7 runs (12 atoms): from 12 s (54 k-points, spin-polarised) to 24 s (168 k-points, spin-polarised, light settings) on 4 vCPUs (AMD EPYC), summing to 2.0 min.", "r²SCAN single point, 5 runs: from 8 s (12 atoms, 450 k-points) to 21 s (24 atoms, 84 k-points, spin-polarised, light settings) on 16 vCPUs (AMD EPYC), summing to 83 s.", "r²SCAN relaxation (12 atoms, 200 k-points, 6 steps): 18 s on 16 vCPUs (AMD EPYC).", "r²SCAN single point with band energies (12 atoms, 224 k-points, bands at 198 k-points): 12 s on 16 vCPUs (AMD EPYC).", "Together these used 39 vCPU-minutes."]}}